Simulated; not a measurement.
{"fragment": "AlCl3", "formula": "AlCl3", "covered_by": "I*, 6 in the cell, or 5.2 a nm²", "face": "Al₃Sc(111)", "about": "Part of a network of reactions for the thermal atomic layer deposition of Al3Sc on itself. The slab was cut from the crystal at rev-vdW-DF2's lattice (a = 4.094 Å), and is 7.3 Å thick, with its lowest 50% of atoms held and Al and Sc outermost. In rev-vdW-DF2 it had the lowest surface energy of 9 endings of 5 low-index faces that aren't polar, each in its smallest cell, at chemical potentials midway between those of the film's equilibria with its two neighbouring solids. In rev-vdW-DF2's tests of this slab with Cl, CO and an adatom, a finer k-mesh than the energies' moved an energy of adsorption by up to 0.03 eV (2.3%), a wider cell (where the site was the same) by 0.04 eV (2.8%), and more held layers by 0.11 eV (7.6%), where the percentages are of those energies' mean size.", "method": "Plane-wave PAW DFT in our DFT code. rev-vdW-DF2 made the structures and vibrations, from starts that learned potentials proposed, and r²SCAN+rVV10, optB88-vdW and RPBE are single points on those structures. optB88-vdW is close kin to rev-vdW-DF2, so their agreement shows little. RPBE has no dispersion, so it binds large fragments too weakly, to the slab and to each other. A star marks what is adsorbed. Energies are electronic, with no zero-point energy unless they say so. PET-MAD ran with D3 dispersion. The slab is Al48Sc16, with its lowest 32 atoms held, in a cell of 1.16 nm² by 25 Å, with a dipole correction. Its k-mesh is 2×2 shifted for structures and 3×3 shifted for energies, which are extrapolated from a Gaussian smearing of 0.2 eV. Each energy had a search for lower electronic states. rev-vdW-DF2's also tested for a magnet, and the other methods have spin only where it found one. In a bond or a structure the slab's atoms are marked (s) and the layer's (l), and z is from the slab's highest atom under the layer alone. Atoms count as bonded within 1.22 times the sum of their covalent radii plus 0.1 Å, and hollows of different stacking aren't told apart. Wavenumbers are with the slab held still, so by the reduced mass the stretch of a bond to one of its atoms is too low, by up to about half where that atom is much the lighter. The layer is held still too, so the stretch of a heavy atom's bond to one of its light atoms can be several times too low. The layer's copies are spectators, and whatever the equation names is added to them. Every structure has that same count, which stay whole on the slab but are arranged anew, and its energy is taken against the layer alone, as its own search arranged it, which needn't be the lowest way. What is added can squeeze the spectators into the rest of a small cell, which can cost more than on a wide face at this coverage. Only a metal atom that is added, bare or in a complex, may bond to spectators, and not if one of its ligands is their like. Any other bond to one counts as another species, and so as another step. Whether such a layer would form, or last at a process's temperature, isn't tested here.", "the_layer_alone_in_rev-vdW-DF2": {"copies_by_their_bonds": {"I to 2 Al and 1 Sc": 4, "I to 1 Al and 1 Sc": 2}}, "known_errors": ["Against 9 binding energies of H, O and small molecules on Ru, Rh and Ir, derived from measurements, the mean absolute error was 0.33 eV (29% of the mean size) in rev-vdW-DF2, 0.49 (43%) in r²SCAN+rVV10, 0.33 (29%) in optB88-vdW and 0.29 (25%) in RPBE. In rev-vdW-DF2, all of them were too strong. RPBE's error is mostly that of NH₃ and two alkanes, which it binds too weakly or not at all. In rev-vdW-DF2, 7 differences between them of over 0.2 eV (0.61 on average) were 25% off, and 100% had the right sign. So rev-vdW-DF2 missed our pass mark (0.2 eV and 25%, with differences under 50% off and 85% right in sign). Trends between faces are barely tested. No measured case had a halogen, a precursor or a large ligand, or was on Mo or a compound.", "In all 26 whole reactions that were checked against tabulated enthalpies (of metal halides, carbonyls and RuO₄), all four methods put the way from the gaseous precursor to the film too far uphill, by a mean 1.6 to 1.9 eV a molecule (47% to 57% of the mean size). Their spread doesn't show this error, and how it's shared among the steps is unknown.", "That check is of clean faces. Among spectators only two values were checked, water's binding among O on Ru and CO's barrier to burning among O on Rh (with 0.44 of a layer, against the measured 0.5), and the mean absolute error was 0.18 eV (20% of the mean size) in rev-vdW-DF2, 0.33 (37%) in r²SCAN+rVV10, 0.18 (21%) in optB88-vdW and 0.27 (30%) in RPBE. These are too few for a pass.", "A lower arrangement may exist. A fragment that is no step's reactant has seldom had such a start.", "Of 161 random states and tops on covered faces, a search twice as long from another seed found one lower by over 0.1 eV for 29 (18%), by 1.12 eV at most, and only a higher one for 25. It found one for 1 of the 2 that had none.", "In 14 random cases with no spin in the narrower cells, VASP's r²SCAN+rVV10 gave the saddles' heights over their two ends within 0.008 eV of this program's on average (1.0% of their mean size), and 0.04 eV at worst."], "search": "The learned potential PET-MAD relaxed 56 starts, and then 48 changes to the lowest. The starts brought the free molecule down onto the layer or into a hole in it, or took its poses from the clean face, so a lower form may lie behind a barrier. Some were set aside, as it broke up (3 starts); a spectator rose out of contact with the slab (1 start). Another learned potential relaxed the lowest again. DFT relaxed 6 of the proposed structures.", "reaction": "AlCl3(g) → AlCl3*", "its_energy_eV": {"covered": {"rev-vdW-DF2": -0.98, "r²SCAN+rVV10": -1.04, "optB88-vdW": -1.11, "RPBE": -0.15, "range": "0.96 eV, 117% of their mean size (0.13 eV without RPBE)", "signs": "agree"}, "clean": {"rev-vdW-DF2": -1.8, "r²SCAN+rVV10": -1.85, "optB88-vdW": -1.84, "RPBE": -0.9}}, "rise_from_the_clean_face_eV": {"rev-vdW-DF2": 0.82, "r²SCAN+rVV10": 0.81, "optB88-vdW": 0.73, "RPBE": 0.76, "range": "0.09 eV, 12% of their mean size (0.09 eV without RPBE)", "signs": "agree"}, "in_rev-vdW-DF2": {"bonded": "Cl to 1 Al; Al to a spectator's I", "bonded_on_the_clean_face": "Al to 2 Al and 1 Sc; Cl to 1 Al and 1 Sc; Cl to 1 Sc", "bonds_to_the_slab_Å": {"Cl3–Al(s)": [2.81]}, "own_bonds_Å": {"Al1–Cl2": 2.12, "Al1–Cl3": 2.2, "Al1–Cl4": 2.12}, "bader_charge_e": -0.12, "bader_charges_e": {"Al1": 2.32, "Cl2": -0.8, "Cl3": -0.84, "Cl4": -0.8}, "work_function_eV": {"the_layer_alone": 4.58, "with_it": 5.5}, "wavenumbers_cm-1": "36 41 51 79 89 99 138 152 233 352 472 541", "to_the_nearest_spectators_Å": ["Al1–I(l) 2.65", "Cl2–I(l) 3.74", "Cl4–I(l) 3.77"], "structure_Å": "Al1 0.00 0.00 4.29; Cl2 0.33 -1.83 5.31; Cl3 -1.63 -0.24 2.83; Cl4 -0.32 1.70 5.51; Al(s) -1.07 0.29 0.14; I(l) 2.14 0.50 2.80; I(l) 0.80 -3.94 2.26; I(l) -1.11 3.46 2.27"}, "notes": ["AlCl3* is bound differently on the clean face (Al to 2 Al and 1 Sc; Cl to 1 Al and 1 Sc; Cl to 1 Sc), so the two faces' values are of unlike states."], "run_times": ["a search for a fragment's layers with the learned potential PET-MAD (76 atoms): 1,589 s on 16 vCPUs (AMD EPYC).", "anneals by molecular dynamics, and relaxations with a learned potential, and not DFT (70 atoms): 92 s on one shared H100.", "relaxations with a learned potential, and not DFT, 2 runs (70 to 74 atoms): 1 s each on one shared H100.", "rev-vdW-DF2 relaxation of a slab in our DFT code, 10 runs (70 to 74 atoms): 42 to 228 s each on 16 vCPUs (AMD EPYC, Intel Xeon).", "rev-vdW-DF2 single point on a slab in our DFT code, with a search for lower electronic states, 8 runs (70 to 74 atoms): 15 to 530 s each on 16 vCPUs (AMD EPYC, Intel Xeon).", "a search for a fragment's poses with the learned potential PET-MAD (68 atoms): 628 s on 16 vCPUs (AMD EPYC).", "a search for a fragment's poses among spectators with the learned potential PET-MAD (74 atoms): 683 s on 16 vCPUs (AMD EPYC).", "r²SCAN+rVV10 single point on a slab in our DFT code, with a search for lower electronic states, 4 runs (70 to 74 atoms): 106 to 190 s each on 16 vCPUs (AMD EPYC, Intel Xeon).", "optB88-vdW single point on a slab in our DFT code, with a search for lower electronic states, 4 runs (70 to 74 atoms): 25 to 226 s each on 16 vCPUs (AMD EPYC, Intel Xeon).", "RPBE single point on a slab in our DFT code, with a search for lower electronic states, 4 runs (70 to 74 atoms): 24 to 65 s each on 16 vCPUs (AMD EPYC, Intel Xeon).", "rev-vdW-DF2 force constants of an adsorbate by finite differences in our DFT code (74 atoms): 277 s on 16 vCPUs (AMD EPYC).", "rev-vdW-DF2 relaxation with a molecule's height held in our DFT code, with the learned potential PET-MAD choosing the steps, 2 runs (74 atoms): 74 to 183 s each on 16 vCPUs (Intel Xeon)."]}